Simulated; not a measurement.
{"formula": "Sc8Fe2In", "space_group": "Imm2", "property": "magnetic ground state among collinear orders", "method": {"name": "r²SCAN", "program": "dft", "known_error": "On metals of V to Ni other than oxides and halides in our tests, it told rightly whether a magnet has a net moment or is an antiferromagnet in 82 of 96, made strong magnets' net moments 14% too large on average, and gave moments to 13 of 22 that have no magnetic order. Its competing phases and elements may have used any of our builds. Put on one zero, their energies agreed within 0.13 meV per atom in nine of ten, but about one magnetic run in fifty ended in another state."}, "notes": ["The moments are spins alone, and a site's is that within a sphere whose radius is about 0.4 of its atom's shortest bond.", "A label such as Sc3 counts that element's sites, in the structure's order.", "r²SCAN puts the magnetic metals Cr, Fe and Co too low in energy beside many of their compounds, so one that has been made can seem unstable, most of all where that element is among its competing phases.", "Plain r²SCAN's moments in the antiferromagnetic metals that we tested were about right where the measured ones are large, but 1 to 2 μB too high where those are about 2 μB or less. Plain r²SCAN also gives moments, small or large, to many metals that have no magnetic order."], "caution": "Some of these results are doubtful; see the notes after them.", "structure": {"cell": {"a": 4.903, "b": 14.682, "c": 6.481}, "sites": [["Sc", "2a", 0, 0, 0], ["Sc", "2b", 0, 0.5, 0.2392], ["Sc", "4d", 0, 0.1716, 0.6587], ["Sc", "4d", 0, 0.208, 0.1208], ["Sc", "4d", 0, 0.3863, 0.8001], ["Fe", "4d", 0, 0.3348, 0.4236], ["In", "2a", 0, 0, 0.4418]], "relaxed_in": "r²SCAN", "starting_structure": "a calculated one from the Alexandria database"}, "values": {"magnetic_order": "antiferromagnetic", "kind_of_order_is_decided_in_this_method": true, "net_moment_μB_per_formula_unit": 0.0, "site_moments_μB": {"Sc3": [0.13, -0.13], "Sc4": [0.1, -0.1], "Sc5": [0.22, -0.22], "Fe": [2.11, -2.11]}, "list_of_orders": [{"order": "the ground state's order (spins opposed in half of the Fe–Fe pairs at 4.73 Å, all at 4.90 Å, all at 4.93 Å and all at 6.43 Å)", "energy_meV_per_magnetic_atom": -26}, {"order": "spins opposed in half of the Fe–Fe pairs at 4.73 Å, all at 4.90 Å, all at 4.93 Å and none at 6.43 Å", "energy_meV_per_magnetic_atom": -22}, {"order": "spins opposed in none of the Fe–Fe pairs at 4.73 Å, all at 4.90 Å, none at 4.93 Å and none at 6.43 Å", "energy_meV_per_magnetic_atom": -18.8}, {"order": "spins opposed in half of the Fe–Fe pairs at 4.73 Å, none at 4.90 Å, all at 4.93 Å and none at 6.43 Å", "energy_meV_per_magnetic_atom": -18.1}, {"order": "spins opposed in all of the Fe–Fe pairs at 4.73 Å, all at 4.90 Å, none at 4.93 Å and none at 6.43 Å", "energy_meV_per_magnetic_atom": -11.6}, {"order": "parallel spins on Fe", "energy_meV_per_magnetic_atom": 0}]}, "ground_state": {"method": "r²SCAN", "program": "dft", "energy_above_hull_meV_per_atom": 109}, "notes_on_the_results": {"notes": ["By their coarse meshes of k-points, the list's energies can be several meV off.", "Spins are opposed in half of the Fe–Fe pairs at 4.77 Å and in all at 4.85 Å.", "This is the lowest state found from 16 collinear starts. The list's distances and energies, per Fe, are from rougher runs with fewer k-points, on the structure relaxed from parallel spins. With the two compared states relaxed and with the full k-points, this state lies 28 meV per Fe below the state whose large Fe spins are parallel. The list leaves out further states, from −17.5 up.", "In its magnetic order, a distortion shifts atoms by up to 0.08 Å, which is averaged out in the structure that is given."]}}